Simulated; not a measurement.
{"formula": "Zr3Zn", "space_group": "Pm-3n", "property": "Bader charges", "method": {"name": "r²SCAN, with Bader's analysis of the density", "program": "our DFT code", "known_error": "In our tests on over 100 crystals, our DFT code's and VASP's mean charges of an element differed by 0.01 e in the median, and by about 0.3 e at most, in perchlorates, where our DFT code's match a calculation with all the electrons."}, "notes": ["A Bader charge is not an oxidation state: in a salt it's usually smaller, and in an alloy it also counts how the atoms share the space.", "Our own script averages the atoms' charges, and gives any maximum of the density on a bond between two like atoms of a non-metal or metalloid to those atoms.", "Electrons between the atoms, as in an electride, count as an atom's unless the density has a maximum there."], "values": {"mean_charges_e": {"Zr": 0.5, "Zn": -1.5}, "mean_basin_volumes_Å3": {"Zr": 19.7, "Zn": 23.4}}, "structure": {"cell": {"a": 5.485}, "sites": [["Zr", "6c", 0.25, 0, 0.5], ["Zn", "2a", 0, 0, 0]], "relaxed_in": "r²SCAN", "starting_structure": "a calculated one from the Alexandria database"}, "ground_state": {"method": "r²SCAN", "program": "our DFT code", "energy_above_hull_meV_per_atom": 37, "magnetic_order": "none"}, "run_times": {"this_property": ["Our DFT code, r²SCAN single point with Bader charges (8 atoms, 9×9×9 k-mesh): 13 s on 4 vCPUs (AMD EPYC)."]}}